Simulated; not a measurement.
{"formula": "MgCd2S3", "space_group": "Imm2", "property": "electric field gradients and quadrupole couplings", "method": {"name": "r²SCAN", "program": "dft", "known_error": "In our tests on 74 crystals, 83 quadrupole couplings of various elements lay typically 10% from the measured ones, and within 25% four times in five, though small ones can be far off."}, "notes": ["The gradients are for atoms at rest. Vzz is the tensor's principal value of largest size. A coupling is the size of eQVzz/h, for the isotope's tabulated quadrupole moment Q (Stone, IAEA, INDC(NDS)-0833, 2021). A site's number counts its element's sites in the structure's order.", "The remaining notes are on the crystal's structure and ground state.", "The gap in r²SCAN is typically 20 to 30% too narrow, by our tests."], "caution": "Some of these results are doubtful; see the notes after them.", "structure": {"cell": {"a": 4.107, "b": 12.308, "c": 5.796}, "sites": [["Mg", "2a", 0, 0, 0], ["Cd", "4d", 0, 0.3347, 0.0031], ["S", "2b", 0, 0.5, 0.2676], ["S", "4d", 0, 0.162, 0.2444]], "relaxed_in": "r²SCAN", "starting_structure": "a calculated one from the Alexandria database"}, "values": {"sites": {"Mg": {"Vzz_1e21_V_per_m2": 0.184, "asymmetry": 0.54, "Vzz_axis": "along c", "isotope": "25Mg", "quadrupole_coupling_size_MHz": 0.885, "highest_NQR_line_MHz": 0.252}, "Cd": {"Vzz_1e21_V_per_m2": -0.47, "asymmetry": 0.51}, "S1": {"Vzz_1e21_V_per_m2": -3.02, "asymmetry": 1.0, "isotope": "33S", "quadrupole_coupling_size_MHz": 5.07, "highest_NQR_line_MHz": 2.92}, "S2": {"Vzz_1e21_V_per_m2": -3.13, "asymmetry": 0.16, "isotope": "33S", "quadrupole_coupling_size_MHz": 5.25, "highest_NQR_line_MHz": 2.64}}}, "ground_state": {"method": "r²SCAN", "program": "dft", "energy_above_hull_meV_per_atom": 12, "magnetic_order": "none"}, "notes_on_the_results": {"notes": ["Where the asymmetry is near 1, Vzz's sign and axis say little."]}, "run_times": {"this_property": ["r²SCAN single point with electric field gradients (6 atoms, 243 k-points): 7 s on 4 vCPUs (AMD EPYC)."]}}